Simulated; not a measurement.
{"formula": "Bi3Te4O10Cl5", "space_group": "C2/m", "property": "relaxed structure and formation energy", "method": {"name": "r²SCAN+rVV10", "program": "dft", "known_error": "On layered crystals in our tests, it missed measured formation enthalpies by 0.08 eV per atom and volumes by 1.9% on average. Its competing phases and elements may have used any of our builds. Put on one zero, their energies agreed within 0.13 meV per atom in nine of ten, but about one magnetic run in fifty ended in another state."}, "notes": ["A learned potential took the relaxation's first steps, and DFT finished it. No distortion of lower symmetry was looked for, except any that an order of spins or orbitals brings, so the crystal may be unstable against one.", "The values with spin–orbit coupling rest on a further run, with no atom moved. All the others leave it out. In our tests on four compounds of Pb, formation energies lay 0.12 eV per atom below measured enthalpies on average without the coupling, and 0.03 below with it.", "The hull is built from a list of measured and predicted phases of these elements, in the same method. Most of those were relaxed by a learned potential and then loosely by DFT, which in a few left the potential's cell as it was.", "Without spin–orbit coupling, which lowers free atoms of Tl, Pb, Bi and Po, the cohesive energy is too high.", "A label such as Bi1 counts that element's sites, in the structure's order.", "Our list of phases has no other structure of this formula, so none was compared.", "Without spin–orbit coupling, the gap in r²SCAN+rVV10 of a compound of Pb, Bi or Po can be far wider than the real one, as it is in PbTe and Bi₂Te₃.", "With spin–orbit coupling a gap in r²SCAN+rVV10 is usually too narrow, so it needn't be nearer the real one than the gap without."], "structure": {"cell": {"a": 15.31, "b": 4.046, "c": 13.225, "beta": 97.77}, "sites": [["Bi", "2a", 0, 0, 0], ["Bi", "4i", 0.2152, 0, 0.8071], ["Te", "4i", 0.1613, 0, 0.5046], ["Te", "4i", 0.4753, 0, 0.2307], ["Cl", "2d", 0, 0.5, 0.5], ["Cl", "4i", 0.1569, 0, 0.2748], ["Cl", "4i", 0.176, 0, 0.0248], ["O", "4i", 0.0569, 0, 0.8021], ["O", "4i", 0.1644, 0, 0.6435], ["O", "4i", 0.2922, 0, 0.5001], ["O", "4i", 0.3492, 0, 0.1994], ["O", "4i", 0.49, 0, 0.8996]], "relaxed_in": "r²SCAN+rVV10", "before_relaxation": {"source": "a measured one from the Crystallography Open Database", "space_group": "C2/m", "cell": {"a": 15.372, "b": 4.1, "c": 13.301, "beta": 98.34}, "sites": [["Bi", "2a", 0, 0, 0], ["Bi", "4i", 0.2163, 0, 0.8025], ["Te", "4i", 0.1587, 0, 0.5029], ["Te", "4i", 0.4738, 0, 0.2307], ["Cl", "2d", 0, 0.5, 0.5], ["Cl", "4i", 0.1491, 0, 0.2711], ["Cl", "4i", 0.1747, 0, 0.0247], ["O", "4i", 0.062, 0, 0.798], ["O", "4i", 0.168, 0, 0.646], ["O", "4i", 0.2935, 0, 0.499], ["O", "4i", 0.347, 0, 0.204], ["O", "4i", 0.4956, 0, 0.9]]}}, "values": {"formation_energy_eV_per_atom": -1.248, "energy_above_hull_meV_per_atom": 10, "cohesive_energy_eV_per_atom": 3.64, "band_gap_eV": 2.87, "gap_is_direct": false, "least_direct_gap_eV": 3.06, "density_g_per_cm3": 6.03, "volume_Å3_per_atom": 18.45, "magnetic_order": "none", "formation_energy_with_spin_orbit_eV_per_atom": -1.168, "band_gap_with_spin_orbit_eV": 2.69, "least_direct_gap_with_spin_orbit_eV": 2.87, "dimensions_of_bonding": 2, "is_polar": false, "nearest_neighbours_Å": {"Te–O": 1.83, "Bi–O": 2.2, "Bi–Cl": 2.67, "Te–Cl": 3.03, "Cl–O": 3.18}, "neighbours": {"Bi1": "6 O (4 at 2.41 and 2 at 2.87 Å) and 2 Cl at 2.67 Å", "Bi2": "4 O (1 at 2.20, 2 at 2.25 and 1 at 2.42 Å) and 5 Cl (1 at 3.02, 2 at 3.11 and 2 at 3.29 Å)", "Te1": "4 O (1 at 1.83, 1 at 2.01 and 2 at 2.15 Å) and 1 Cl at 3.03 Å", "Te2": "4 O (1 at 1.87, 1 at 1.92 and 2 at 2.11 Å)", "Cl1": "2 O at 3.18 Å (180° apart)", "Cl2": "1 Te at 3.03 Å and 2 Bi at 3.11 Å", "Cl3": "4 Bi (1 at 2.67, 1 at 3.02 and 2 at 3.29 Å)", "O1": "2 Te at 2.11 Å (146° apart) and 2 Bi at 2.42 and 2.87 Å", "O2": "1 Te at 1.83 Å and 1 Bi at 2.20 Å (Te–O–Bi 161°)", "O3": "3 Te (1 at 2.01 and 2 at 2.15 Å)", "O4 and O5": "1 Te at 1.87 to 1.92 Å and 2 Bi at 2.25 to 2.41 Å"}, "shortest_distances_of_other_pairs_Å": {"Bi–Te": 3.53}, "lowest_mixture_of_other_formulas": [{"formula": "Te6O11Cl2", "space_group": "Cmcm", "share_of_atoms": 0.576, "formation_energy_eV_per_atom": -1.106, "structure_is_from": "the Materials Project"}, {"formula": "BiOCl", "space_group": "P4/nmm", "share_of_atoms": 0.364, "formation_energy_eV_per_atom": -1.504, "structure_is_from": "the Materials Project"}, {"formula": "BiCl3", "space_group": "Cmc2_1", "share_of_atoms": 0.061, "formation_energy_eV_per_atom": -1.23, "structure_is_from": "our own calculations"}], "energy_above_that_mixture_meV_per_atom": 10}, "measured": ["Measured at 298 K: a = 15.372 Å, b = 4.100 Å, c = 13.301 Å and β = 98.34° (Kim et al., Dalton Transactions, 2010; COD 7025364). The relaxed volume is 2.1% smaller. In the measured cell, the relaxed fractional coordinates put every atom within 0.13 Å of its measured place.", "Measured: volume 18.85 Å³/atom (298 K, diffraction)."], "notes_on_the_results": {"notes": ["Through its 2 Cl and 6 O, Bi1 shares edges with 4 Bi and 4 Te, and corners with 4 Bi. Through its 5 Cl and 4 O, Bi2 shares faces with 2 Bi, edges with 3 Bi and 2 Te, and corners with 2 Bi and 3 Te. Through its 1 Cl and 4 O, Te1 shares edges with 2 Te, and corners with 3 Bi and 2 Te (Te–O–Te 141°). Through its 4 O, Te2 shares edges with 4 Bi, and corners with 2 Te (Te–O–Te 146°).", "The strongest bonds, judged by their lengths, form layers and single Cl atoms, and the shortest contact between those is Cl–Cl at 3.17 Å. That joins two of one kind of part, and not parts of different kinds.", "The formation energy is relative to rhombohedral Bi, trigonal Te, Cl₂ molecules and O₂ molecules.", "The relaxed crystal is itself among the listed phases, one from the Materials Project, and the Materials Project or the COD lists a sample in its space group.", "No moments survive from a start with parallel spins.", "The band gap is indirect, from the zone-boundary point k = (0.5, 0.5, 0) to a point near k = (1, 0.29, 0). The least direct gap lies at a point near k = (1, 0.3, 0). Here k is in the reciprocal axes of the conventional cell."]}, "run_times": {"relaxation_and_ground_state": ["r²SCAN+rVV10 single point (22 atoms, 24 k-points, spin-polarised): 15 s on 16 vCPUs (AMD EPYC).", "r²SCAN+rVV10 single point (22 atoms, 25 k-points): 12 s on 4 vCPUs (AMD EPYC).", "r²SCAN+rVV10 relaxation, 2 runs (22 atoms): 12 s (108 k-points, 2 steps) and 17 s (24 k-points, 10 steps) on 16 vCPUs (AMD EPYC).", "r²SCAN+rVV10 single point with band energies, 3 runs (22 atoms, 24 k-points): from 8 s (bands at 15 k-points) to 15 s (bands at 68 k-points) on 16 vCPUs (AMD EPYC), summing to 35 s.", "r²SCAN+rVV10+SOC single point with band energies, 2 runs (22 atoms, 25 k-points): 20 s (with a search for the band edges over many further k-points) and 21 s (bands at 13 k-points) on 16 vCPUs (AMD EPYC).", "Together these used 33 vCPU-minutes."]}}